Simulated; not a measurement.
{"formula": "V2WRu3", "space_group": "P4/mmm", "property": "relaxed structure and formation energy", "method": {"name": "r²SCAN", "program": "dft", "known_error": "On magnetic metals in our tests, it missed measured formation enthalpies by 0.08 eV per atom and volumes by 2% on average. Its competing phases and elements may have used any of our builds. Put on one zero, their energies agreed within 0.13 meV per atom in nine of ten, but about one magnetic run in fifty ended in another state."}, "notes": ["A learned potential took the relaxation's first steps, and DFT finished it. No distortion of lower symmetry was looked for, except any that an order of spins or orbitals brings, so the crystal may be unstable against one.", "The values with spin–orbit coupling rest on a further run, with no atom moved and the spins started along c. All the others leave it out.", "The hull is built from a list of measured and predicted phases of these elements, in the same method. Most of those were relaxed by a learned potential and then loosely by DFT, which in a few left the potential's cell as it was.", "In our tests the cohesive energies of 22 transition metals missed by 0.4 eV per atom on average, and a compound carries its elements' errors in proportion.", "The states at the Fermi level are averaged over about 0.1 eV.", "A label such as Ru1 counts that element's sites, in the structure's order.", "The formation energy is relative to bcc V, bcc W and hcp Ru.", "Our list of phases has no other structure of this formula, so none was compared."], "caution": "Some of these results are doubtful; see the notes after them.", "structure": {"cell": {"a": 2.891, "c": 9.925}, "sites": [["V", "2g", 0, 0, 0.3407], ["W", "1a", 0, 0, 0], ["Ru", "1d", 0.5, 0.5, 0.5], ["Ru", "2h", 0.5, 0.5, 0.1935]], "relaxed_in": "r²SCAN", "before_relaxation": {"source": "a calculated one from the Alexandria database", "space_group": "P4/mmm", "cell": {"a": 2.901, "c": 10.075}, "sites": [["V", "2g", 0, 0, 0.3414], ["W", "1a", 0, 0, 0], ["Ru", "1d", 0.5, 0.5, 0.5], ["Ru", "2h", 0.5, 0.5, 0.1903]]}}, "values": {"formation_energy_eV_per_atom": -0.165, "energy_above_hull_meV_per_atom": 83, "cohesive_energy_eV_per_atom": 6.2, "band_gap_eV": 0.0, "states_at_fermi_level_per_eV_per_atom": 0.83, "unenhanced_sommerfeld_coefficient_mJ_per_K2_per_mol_of_atoms": 1.97, "density_g_per_cm3": 11.79, "volume_Å3_per_atom": 13.83, "magnetic_order": "antiferromagnetic", "kind_of_order_is_decided_in_this_method": false, "net_moment_μB_per_formula_unit": 0.0, "formation_energy_with_spin_orbit_eV_per_atom": -0.162, "band_gap_with_spin_orbit_eV": 0.0, "states_at_fermi_level_with_spin_orbit_per_eV_per_atom": 0.86, "dimensions_of_bonding": 3, "is_polar": false, "nearest_neighbours_Å": {"V–Ru": 2.51, "W–Ru": 2.81}, "neighbours": {"V": "8 Ru (4 at 2.51 and 4 at 2.58 Å), 5 V (4 at 2.89 and 1 at 3.16 Å) and 1 W at 3.38 Å", "W": "8 Ru at 2.81 Å, 4 W at 2.89 Å and 2 V at 3.38 Å", "Ru1": "8 V at 2.58 Å and 6 Ru (4 at 2.89 and 2 at 3.04 Å)", "Ru2": "4 V at 2.51 Å, 4 W at 2.81 Å and 5 Ru (4 at 2.89 and 1 at 3.04 Å)"}, "lowest_mixture_of_other_formulas": [{"formula": "V3Ru5", "space_group": "Pbam", "share_of_atoms": 0.75, "formation_energy_eV_per_atom": -0.29, "structure_is_by_analogy": true}, {"formula": "W", "share_of_atoms": 0.167}, {"formula": "V5Ru3", "space_group": "Cmmm", "share_of_atoms": 0.083, "formation_energy_eV_per_atom": -0.367, "structure_is_from": "Alexandria"}], "energy_above_that_mixture_meV_per_atom": 83}, "notes_on_the_results": {"notes": ["The magnetic order is undecided, since the lowest states are too close to rank with confidence. DFT often gives a metal weak moments that the real one lacks, so this one's may not be real."]}, "run_times": {"relaxation_and_ground_state": ["The learned potential PET-OMat, first guess at the structure, which DFT may not use (6 atoms): 7 s on 4 vCPUs (Intel Xeon).", "r²SCAN single point, 17 runs: from 7 s (6 atoms, 392 k-points, light settings) to 46 s (12 atoms, 216 k-points, spin-polarised, light settings) on 4 vCPUs (AMD EPYC), summing to 5.9 min.", "r²SCAN relaxation, 3 runs (6 atoms): from 9 s (1,152 k-points, 5 steps) to 15 s (1,152 k-points, spin-polarised, 4 steps) on 16 vCPUs (AMD EPYC), summing to 34 s.", "r²SCAN single point, 2 runs (12 atoms, 196 k-points, spin-polarised, light settings): 32 to 34 s each on 4 vCPUs (AMD EPYC).", "r²SCAN single point with band energies (6 atoms, 1,152 k-points, bands at 256 k-points, spin-polarised): 19 s on 16 vCPUs (AMD EPYC).", "r²SCAN single point with density of states (6 atoms, 200 k-points, 1,600-point k-mesh for the density of states, spin-polarised): 28 s on 4 vCPUs (AMD EPYC).", "r²SCAN+SOC single point with density of states (6 atoms, 200 k-points, 1,600-point k-mesh for the density of states): 20 s on 16 vCPUs (AMD EPYC).", "Together these used 50 vCPU-minutes."]}}